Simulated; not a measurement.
{"material": "amorphous Mg₃₉Al₃₇Hf₂₄ oxide", "nominal_atomic_percent": {"Al": 15.26, "Hf": 9.9, "Mg": 16.08, "O": 58.76}, "how_its_cells_were_made": "The learned potential PET-MAD-S 1.6 cooled 6 melts of about 102 atoms (starting temperature 3600 to 4400 K) at 79 to 98 K/ps, with its pressure corrected to DFT's, to 45% of their starting temperature, and then to 300 K in a few ps. VASP, in r²SCAN+rVV10 without spin, then relaxed each glass's atoms and volume at 0 K. Springs kept the hot anions from pairing. So fast a quench leaves more disorder than a real glass has, and the composition may really crystallise or unmix.", "cell": "Number 3 of 6. One cell's values scatter about the glass's.", "atoms_in_the_cell": {"Al": 16, "Hf": 10, "Mg": 16, "O": 60}, "structure": {"method": "A learned potential's quench, last relaxed in r²SCAN+rVV10 by our DFT code.", "cubic_cell_side_angstrom": 10.427, "positions_angstrom": {"Al": [[10.01, 5.01, 4.83], [5.08, 8.96, 8.1], [6.21, 4.27, 6.86], [9.32, 8.44, 4.6], [3.49, 5.51, 5.13], [2.24, 3.6, 3.61], [3.54, 2.71, 1.1], [4.16, 5.93, 8.01], [6.77, 7.29, 9.7], [6.67, 2.31, 1.83], [8.27, 9.39, 9.7], [0.8, 0.43, 4.15], [1.25, 5.41, 8.01], [9.24, 0.5, 6.63], [3.91, 8.91, 0.56], [5.8, 0.27, 10.31]], "Hf": [[6.97, 6.61, 5.14], [2.09, 8.09, 3.1], [0.92, 0.06, 0.54], [6.02, 8.18, 2.56], [4.1, 9.44, 5.22], [8.74, 4.89, 0.09], [3.23, 5.75, 0.68], [0.8, 3.15, 10.09], [1.59, 2.65, 6.52], [8.2, 1.89, 9.3]], "Mg": [[8.99, 7.84, 1.91], [8.68, 0.09, 2.05], [1.98, 7.57, 6.57], [9.77, 2.7, 3.07], [7.34, 2.48, 4.55], [8.96, 6.99, 7.28], [3.98, 0.35, 2.58], [9.05, 3.66, 6.96], [5.35, 4.87, 2.62], [6.18, 1.47, 7.09], [4.57, 2.51, 4.44], [2.6, 10.21, 8.26], [6.93, 9.77, 5.34], [0.55, 5.28, 1.8], [0.22, 7.63, 9.55], [5.9, 3.78, 9.7]], "O": [[6.95, 5.55, 9.92], [4.14, 9.79, 9.47], [4.1, 8.59, 3.24], [0.15, 0.62, 2.49], [0.79, 4.64, 3.6], [7.62, 0.42, 0.36], [9.26, 6.06, 1.54], [5.28, 9.72, 1.35], [7.43, 3.16, 0.44], [0.27, 4.71, 6.47], [4.99, 0.55, 4.3], [3.41, 8.75, 7.1], [10.16, 1.41, 10.11], [1.01, 2.17, 4.45], [0.49, 7.07, 7.64], [0.31, 5.51, 9.74], [5.11, 1.67, 1.07], [5.24, 5.6, 5.71], [7.21, 7.9, 0.95], [2.11, 4.05, 1.08], [8.87, 3.69, 4.73], [0.11, 8.33, 3.3], [7.37, 3.07, 7.78], [4.53, 7.28, 0.94], [3.22, 2.3, 2.83], [7.95, 8.98, 3.34], [6.08, 1.5, 9.06], [8.0, 1.69, 2.82], [5.8, 8.24, 4.86], [8.55, 7.65, 9.09], [1.32, 9.32, 9.41], [5.0, 4.43, 8.14], [10.11, 9.99, 5.33], [10.17, 1.94, 6.96], [2.55, 9.56, 1.5], [9.17, 6.57, 4.71], [5.82, 2.92, 5.81], [6.0, 3.2, 3.17], [9.99, 3.6, 1.27], [9.41, 3.57, 9.05], [6.5, 6.3, 3.2], [2.57, 7.12, 4.78], [1.78, 6.82, 1.56], [6.49, 9.16, 9.29], [2.27, 9.93, 4.28], [8.7, 0.06, 8.29], [8.13, 8.31, 6.01], [7.77, 0.98, 5.82], [5.52, 10.03, 6.76], [3.52, 5.07, 3.31], [7.64, 5.47, 6.73], [2.82, 5.79, 6.86], [5.36, 7.21, 8.37], [1.74, 3.65, 8.33], [2.3, 1.68, 0.17], [2.87, 6.12, 9.25], [2.98, 3.68, 5.26], [9.63, 9.2, 0.58], [2.63, 1.08, 6.86], [4.61, 4.21, 0.78]]}}, "density": {"method": "The volume that VASP's r²SCAN+rVV10 gave after the learned potential's quench.", "known_error": "It was 4% from the measured density (root mean square) in 45 oxide glasses and dense films.", "g_per_cm3": 5.22}, "thermal_conductivity": {"method": "Calculated by the harmonic theory of Allen and Feldman, in r²SCAN+rVV10 without spin, by our plane-wave PAW DFT code. That relaxed the cell's atoms again at its volume, to 0.003 eV/Å, and found its force constants by perturbation theory, at 500 eV and Γ. They were interpolated to 4×4×4 wavevectors, with the long-ranged forces of the Born charges. A mode's diffusivity sums its couplings to the others by the heat flux, and we gave that sum's delta function a Gaussian's standard deviation of 1.3 meV, which is four spacings of the lower half of the modes. The modes have Bose–Einstein statistics, and the structure is frozen at every temperature. Anharmonicity, the long free paths of sound waves, any electrons' heat and a film's interfaces are left out.", "known_error": "It usually reads low, and it failed its check on films. For about 55 bulk oxide glasses at room temperature, it gave a median 0.8 of the measured value, and 0.65 to 1.1 for eight in ten. About a quarter of those were measured as diffusivities, which we multiplied by our own heat capacities. For 19 oxide and nitride films the median was 0.8 too, but that range was 0.5 to 1.6, and it predicted the changes between one laboratory's films no better than assuming none. In–Zn and In–Ga–Zn oxides read 0.45 to 0.75, and no oxide of Hf or Zr could be checked. Other temperatures are nearly unchecked, and the cold values can be much lower still, as Si₃N₄'s was at 100 K.", "at_300_k_w_per_m_k": 1.06, "along_x_y_and_z_at_300_k_w_per_m_k": [1.05, 1.07, 1.06], "by_temperature_w_per_m_k": {"100 K": 0.411, "150 K": 0.645, "200 K": 0.828, "250 K": 0.963, "300 K": 1.06, "400 K": 1.19, "500 K": 1.26, "600 K": 1.3}}, "dielectric_response": {"method": "Perturbation theory in r²SCAN+rVV10 by our DFT code, on a shifted 2×2×2 mesh, with the ions' part from the harmonic modes at Γ. One soft mode can dominate that part in a cell.", "known_error": "These weren't themselves checked against measurements. In 356 oxide cells both constants were a median 2% above those of a method in VASP, whose static constant erred by about 25% against measured oxides. That one was 1.6 to 1.8 times too high for five of nine films with much La or Zr, and only 0.4 to 0.6 of the four highest measured constants, those of Nb₂O₅, SrTa₂O₆, LaLuO₃ and a bismuth borate.", "electronic_dielectric_constant": 3.31, "static_dielectric_constant": 12.3, "mean_born_charges_e": {"Al": 2.87, "Hf": 4.51, "Mg": 2.03, "O": -2.06}}, "run_times": ["r²SCAN+rVV10 relaxation, perturbation theory with a field and Allen–Feldman sums in our DFT code (102 atoms): 426 s on 16 vCPUs (AMD EPYC)."]}